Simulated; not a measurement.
{"formula": "La2Si3O9", "space_group": "C2/m", "property": "spin–orbit splittings at the band edges", "method": {"name": "r²SCAN with spin–orbit coupling", "program": "dft", "known_error": "In our tests on 11 semiconductors with no atom heavier than tellurium, r²SCAN's split-off energies were typically 5% under the measured ones (in Carrier and Wei, arXiv:cond-mat/0403409), while its gaps are usually too narrow, and its spin splittings have had only one test against measurement (Sakano et al., arXiv:1205.3005)."}, "notes": ["The bands, and so the gap, were made self-consistent with spin–orbit coupling, with no atom moved.", "The crystal has an inversion, which with time reversal keeps every level twofold, so no band's spins are split.", "Coordinates of k are in the reciprocal axes of the conventional cell.", "The remaining notes are on the crystal's structure and ground state.", "The gap in r²SCAN is typically 20 to 30% too narrow, by our tests."], "caution": "The crystal's structure or ground state is in some doubt; see the notes after the results.", "values": {"r²SCAN_gap_without_the_coupling_eV": 5.13, "r²SCAN_gap_with_the_coupling_eV": 5.12, "valence_top_at": "zone-boundary point k = (1, 0, 0)", "conduction_bottom_at": "zone-boundary point k = (1, 0, 0)", "valence_spin_splitting_meV": 0, "valence_spin_splitting_coefficient_α_eV_Å": 0, "conduction_spin_splitting_meV": 0, "conduction_spin_splitting_coefficient_α_eV_Å": 0}, "structure": {"cell": {"a": 16.621, "b": 5.489, "c": 7.393, "beta": 111.34}, "sites": [["La", "4i", 0.1135, 0, 0.7141], ["La", "4i", 0.2102, 0, 0.3296], ["Si", "4g", 0, 0.2367, 0], ["Si", "4i", 0.3314, 0, 0.9566], ["Si", "4i", 0.4316, 0, 0.5732], ["O", "4h", 0, 0.2976, 0.5], ["O", "4i", 0.0222, 0, 0.1703], ["O", "4i", 0.2636, 0, 0.7375], ["O", "4i", 0.2877, 0, 0.1155], ["O", "4i", 0.4761, 0, 0.8238], ["O", "8j", 0.1083, 0.2541, 0.0134], ["O", "8j", 0.1436, 0.2792, 0.4876]], "relaxed_in": "r²SCAN", "starting_structure": "a calculated one from the Alexandria database"}, "ground_state": {"method": "r²SCAN", "program": "dft", "energy_above_hull_meV_per_atom": 71, "magnetic_order": "none"}, "notes_on_the_results": {"notes": ["Without the coupling, neither edge is a threefold level that lies clear of the other bands, so no split-off energy is given.", "The remaining notes are on the crystal's structure and ground state.", "Another structure of this formula, one from the Materials Project in space group P6_3/m, lies 29 meV per atom below the crystal."]}, "run_times": {"this_property": ["r²SCAN+SOC single point with band energies (28 atoms, 36 k-points, with a search for the band edges): 9.2 min on 16 vCPUs (AMD EPYC)."]}}